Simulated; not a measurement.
{"formula": "Ti4VBi2", "space_group": "I4/mcm", "property": "optical response and colour of a metal", "method": {"name": "r²SCAN", "program": "dft", "known_error": "In our tests on 21 metals, its reflectance near 633 nm missed the measured one by 4 percentage points in the median, but by 19 to 28 in copper, TiN and AuAl₂, and in an earlier test by 38 in VN."}, "notes": ["The spectrum is that of independent particles, without local fields or spin–orbit coupling. The free electrons' damping isn't calculated, but taken as 0.1 eV. The transitions between bands are smeared by 0.1 eV, and their lifetimes, which would smooth peaks and dips, are left out.", "A reflectance is a flat surface's at normal incidence, and the colour is that of its mirror reflection in daylight. They and ε are means over polarisations. The film is free-standing and has that mean ε, and the sunlight is AM1.5G. The sphere is far smaller than the wavelength, and a value for a range is a mean over photon energy. The dip is the lowest clear local minimum from 390 to 750 nm, and its place is only rough.", "The lowest plasmon is taken as the first energy at which ε₁ rises through zero with an ε₂ under 2, or under 5 if that zero is sharp. The strongest peak of energy loss can lie far higher. Over 8 eV ε₁ often grazes zero, so the plasmon can be many eV wide, and another zero could have counted. Its energy hasn't been tested against measurement."], "values": {"unscreened_plasma_energy_of_free_electrons_eV": 2.14, "least_unscreened_plasma_energy_over_polarisations_eV": 1.69, "polarisation_of_plasmon_and_onset": "along c", "lowest_plasmon_eV": 16.5, "interband_onset_eV": null, "reflectance_percent": {"450 nm": 51, "550 nm": 54, "633 nm": 54, "650 nm": 55}, "permittivity_at_633_nm": {"ε1": 6.4, "ε2": 26}, "dip_in_reflectance": {"wavelength_nm": 410, "reflectance_percent": 50}, "interband_ε2": {"0.5 eV": 25, "0.75 eV": 24, "1 eV": 27, "1.25 eV": 32, "1.5 eV": 31, "2 eV": 26, "3 eV": 17, "5 eV": 8.8}, "colour_CIELAB": {"L*": 78, "a*": 0, "b*": 3, "C*": 3}, "sunlight_absorbed_by_an_opaque_piece_percent": 45, "daylight_through_a_10_nm_film_percent": 19, "width_of_hyperbolic_range_eV": 0.0, "absorption_of_a_small_sphere_in_water_um2_per_um3": {"400 to 700 nm": 12, "700 to 1350 nm": 3.5}, "mean_interband_ε2_from_800_to_2500_nm": 28}, "structure": {"cell": {"a": 10.557, "c": 5.152}, "sites": [["Ti", "16k", 0.0801, 0.195, 0], ["V", "4a", 0, 0, 0.25], ["Bi", "8h", 0.1416, 0.6416, 0]], "relaxed_in": "r²SCAN", "starting_structure": "a calculated one, made by putting other elements into a structure from the Materials Project or the Crystallography Open Database and relaxing it with the learned potential PET-OMat"}, "ground_state": {"method": "r²SCAN", "program": "dft", "energy_above_hull_meV_per_atom": 0, "magnetic_order": "none"}, "notes_on_the_results": {"notes": ["The free electrons' plasma energy is 2.14 eV (1.7 across c and 2.8 along c). The plasmon is given for light polarised along c, where the crystal conducts best. That polarisation's ε₁ first rises through zero at 0.61 eV, but with an ε₂ of 26 that is too damped to count as a plasmon. The lowest zero that is sharp, or has little loss, is the plasmon at 16.50 eV.", "Up to 8 eV, the mean ε₂ of the transitions between bands has a local peak of 32 at 1.3 eV. For light polarised along c, the ε₂ of the transitions between bands is already over 1 at 0.3 eV, the lowest energy that is looked at, so no onset is given. A clear window, in which it stays under 1 just above the plasmon, is looked for only where the plasmon lies under 5 eV.", "At 633 nm, depending on the polarisation, it reflects 56% across c and 52% along c, a contrast of 3 points by the unrounded values.", "The absorption of a small sphere of it in water has no strong, clear peak between 0.5 and 5 eV, but rises to 59 μm² per μm³ by 5 eV. The sphere's plasmon needs ε₁ near −3.5 and a small ε₂.", "From 0.3 eV, the lowest energy that is looked at, to 0.60 eV, ε₁ is negative for one polarisation and positive for another, and that is the widest of several such stretches. But to count as hyperbolic it has to be larger in size than ε₂ in both, and no such range is 0.05 eV wide. Within that stretch it comes nearest at 0.49 eV, where ε is 12 + 27i across c and −15 + 35i along c."]}, "run_times": {"this_property": ["r²SCAN single point with independent-particle optics (14 atoms, 192 k-points, 224 bands, k·p interpolation between the k-points): 2.4 min on 4 vCPUs (AMD EPYC)."]}}